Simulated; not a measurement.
{"formula": "LiCr2F6", "space_group": "Pc", "property": "magnetic ground state among collinear orders", "method": {"name": "r²SCAN+U (U = 1 eV on Cr)", "program": "dft", "known_error": "On oxides and halides with a U in our tests, it told rightly whether a magnet has a net moment or is an antiferromagnet in 158 of 184, missed measured ordered moments by 0.3 μB on average, and gave an order to 10 of 11 that really have none. Its competing phases and elements may have used any of our builds. Put on one zero, their energies agreed within 0.13 meV per atom in nine of ten, but about one magnetic run in fifty ended in another state."}, "notes": ["The moments are spins alone, and a site's is that within a sphere whose radius is about 0.4 of its atom's shortest bond.", "A label such as Cr1 counts that element's sites, in the structure's order.", "In our tests on five chlorides and bromides, the gap in r²SCAN with a U was up to 1.5 eV too narrow. We have tested no fluoride, whose gap may be several eV too narrow.", "With a U, an order of the d orbitals can distort a crystal far more than it really does."], "caution": "Some of these results are doubtful; see the notes after them.", "values": {"magnetic_order": "ferromagnetic", "kind_of_order_is_decided_in_this_method": true, "net_moment_μB_per_formula_unit": 7.0, "magnetisation_T": 0.8, "site_moments_μB": {"Cr1": 2.44, "Cr2": 3.12, "F2": 0.04, "F1": 0.03}, "list_of_orders_from_another_structure_or_filling": [{"order": "parallel spins", "energy_meV_per_magnetic_atom": 0}, {"order": "spins opposed in all of the Cr–Cr pairs at 3.08 Å, none at 3.62 Å and none at 3.68 Å", "energy_meV_per_magnetic_atom": 3.7}, {"order": "spins opposed in none of the Cr–Cr pairs at 3.08 Å, all at 3.62 Å and none at 3.68 Å", "energy_meV_per_magnetic_atom": 10.2}, {"order": "spins opposed in all of the Cr–Cr pairs at 3.08 Å, all at 3.62 Å and none at 3.68 Å", "energy_meV_per_magnetic_atom": 12.0}]}, "structure": {"cell": {"a": 4.643, "b": 4.662, "c": 10.335, "beta": 114.66}, "sites": [["Li", "2a", 0, 0.2329, 0], ["Cr", "2a", 0.3261, 0.2639, 0.3356], ["Cr", "2a", 0.6622, 0.2545, 0.6715], ["F", "2a", 0.0462, 0.0189, 0.8448], ["F", "2a", 0.271, 0.4715, 0.4804], ["F", "2a", 0.3682, 0.0565, 0.1798], ["F", "2a", 0.6235, 0.4434, 0.8356], ["F", "2a", 0.6704, 0.0788, 0.4937], ["F", "2a", 0.9809, 0.4449, 0.1769]], "relaxed_in": "r²SCAN+U (U = 1 eV on Cr)", "starting_structure": "a calculated one from the Alexandria database"}, "ground_state": {"method": "r²SCAN+U", "program": "dft", "energy_above_hull_meV_per_atom": 6}, "notes_on_the_results": {"notes": ["By their coarse meshes of k-points, the list's energies can be several meV off.", "The runs in the list of orders had another structure, spin state or filling of the orbitals than the ground state, so their energies don't measure the coupling of its spins.", "The crystal's relaxation began in space group P4_2/mnm with 18 atoms in the primitive cell, and didn't keep that symmetry.", "The lowest calculated mixture of competing phases rests on the fitted energy of Cr, with which that metal's compounds are usually off by 0.1 eV for each of its atoms, and seldom by over 0.3. Alloys and other metal-rich compounds of Cr are left out in r²SCAN+U, and one of them might lower the mixture.", "This is the lowest state found from 16 collinear starts. The list's distances and energies, per Cr, are from rougher runs with fewer k-points, on the structure to which parallel spins first relaxed. With the two compared states relaxed and with the full k-points, the best other state of short period lies 5.5 meV per Cr higher. An order that turns over less often, as with two layers up and two down, or unevenly, as with one spin in four, lies closer to parallel spins, at +3.0 meV per Cr with the full k-points, but isn't counted as the best other state. The list leaves out further states, from +13.9 up.", "Parallel spins gain 62 meV per Cr by a distortion that changes the crystal's symmetry, to which an opposed order led, and the comparison allows for that.", "The electrons with a U may settle in several states, and this is the lowest that a search found in this cell. The orbitals with a U have less symmetry than the starting structure, and the atoms were free to follow."]}}